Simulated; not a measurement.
{"formula": "KNaAgPS4", "space_group": "I-4", "property": "Bader charges", "method": {"name": "r²SCAN, with Bader's analysis of the density", "program": "our DFT code", "known_error": "In our tests on over 100 crystals, our DFT code's and VASP's mean charges of an element differed by 0.01 e in the median, and by about 0.3 e at most, in perchlorates, where our DFT code's match a calculation with all the electrons."}, "notes": ["A Bader charge is not an oxidation state: in a salt it's usually smaller, and in an alloy it also counts how the atoms share the space.", "Our own script averages the atoms' charges, and gives any maximum of the density on a bond between two like atoms of a non-metal or metalloid to those atoms.", "The remaining notes are on the crystal's structure and ground state.", "r²SCAN puts Cu's and Ag's filled d levels too high, so such a compound's gap is typically 0.6 to 1.1 eV too narrow, and can close."], "structure": {"cell": {"a": 6.842, "c": 8.102}, "sites": [["K", "2a", 0, 0, 0], ["Na", "2c", 0, 0.5, 0.25], ["Ag", "2d", 0, 0.5, 0.75], ["P", "2b", 0, 0, 0.5], ["S", "8g", 0.1648, 0.1878, 0.6409]], "relaxed_in": "r²SCAN", "starting_structure": "a calculated one from the Open Quantum Materials Database"}, "values": {"mean_charges_e": {"K": 0.84, "Na": 0.86, "Ag": 0.43, "P": 1.54, "S": -0.92}, "mean_basin_volumes_Å3": {"K": 21.1, "Na": 10.4, "Ag": 23.2, "P": 10.5, "S": 31.1}}, "ground_state": {"method": "r²SCAN", "program": "our DFT code", "energy_above_hull_meV_per_atom": 0, "magnetic_order": "none"}, "run_times": {"this_property": ["Our DFT code, r²SCAN single point with Bader charges (8 atoms, 192 k-points): 21 s on 4 vCPUs (Intel Xeon)."]}}